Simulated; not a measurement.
{"material": "amorphous SiO₂/largely crystalline HfO₂ with an oxide layer of U, at 3.6×10¹⁴ cations/cm²", "family": "thinner and thicker dipole layers between amorphous silica and largely crystalline hafnia", "design": {"dopant": "U", "codopant": null, "share": 50, "cations": 4}, "added_cations_1e14_per_cm2": {"U": 3.63}, "method": "Learned potentials made this structure. NEP89 quenched the two films, and PET-MAD relaxed them, and then, with every mass set to 25 u, melted the middle of the stack at 5000 K, held it at 3200 K for 4.5 ps, cooled it to 1400 K in 9 ps and then to 100 K, and relaxed it. r²SCAN at 500 eV (PAW, Γ point, dipole correction) then relaxed it for up to 12 steps, towards 0.12 eV/Å. Atoms tagged 0 stayed where the potentials put them, and those tagged 2 moved as one body. The undoped stacks' and crystalline oxides' values were calculated beforehand in the DFT code, with the same PAW files. A threshold shift is the vacuum step of a blank, which is the same stack with a layer of HfO₂, less this stack's. The blank's layer has as many cations as this one. What HSE06 adds to the blank is taken from a blank with eight. No cell was tested for whether bonds still join the silica to the hafnia.", "check_against_measurements": "At this dose the method failed its check. With La, Al and Y, mean shifts from the blank were 0.165 V off, where predicting no shift gives 0.166, though the three came out in the measured order. From the stack with no layer, which wasn't the check's zero, they were 0.05 V off. The measured values were interpolated or scaled from other doses, and the other elements and quantities are unchecked at this one. No measured shift was compared for U.", "limits": "There is no silicon channel, gate metal or fixed charge, and the layer was put at the interface by hand. The potentials have no explicit long-range electrostatics. PET-MAD's energies favour large dipoles more than r²SCAN's do, so it probably exaggerates differences between layers. The slab's free faces can set its gap. The melt's height is fixed by an assumed volume for each oxide, which the added thickness mostly repeats.", "note": "This is one small glass. Its step scatters from glass to glass by 0.6 to 1.2 V, depending on the layer, so only the mean of many is a prediction. A state's shares are as the DFT code divides it among the atoms, and another division would give other shares.", "zero_of_the_shifts": "The blank only adds HfO₂ to HfO₂, which should shift nothing, yet its vacuum step lies 0.21 ± 0.05 V from that of the stack with no layer, for an unknown cause. So the zero of these shifts is unsure by about that much, and those from the blank were mostly more negative than the measured ones.", "threshold_shift_of_all_cells_V": {"mean": -0.295, "standard_error": 0.068, "cells": 122, "mean_from_the_stack_with_no_layer": -0.094}, "r2SCAN": {"vacuum_step_hafnia_less_silica_eV": -0.323, "slab_gap_eV": 1.562, "highest_filled_state_shares": {"O": 0.95, "Si": 0.0, "Hf": 0.05, "U": 0.0}, "lowest_empty_state_shares": {"O": 0.09, "Si": 0.0, "Hf": 0.0, "U": 0.91}, "threshold_shift_V": -1.669, "largest_force_left_eV_per_angstrom": 0.511, "dopants": {"U": {"effective_coordination_number": 4.15, "oxygen_bond_angstrom": 2.004, "share_of_its_oxygens_on_Si": 0.28, "share_of_its_oxygens_on_Hf": 0.5}}, "Si_O_Si_bridges": 45, "oxygens_on_one_Si": 6, "O_O_bonds": 0}, "structure_from_the_learned_potentials": {"cell_angstrom": [10.5, 10.5, 29.0], "elements": "O O O Si O Si O Si O O O Si Si O Si O Si O O Si O O O Si Si O O O Si Si O Si O Si O Si O Si O Si O O Si O Si O O O O Si O O O O O O O O O O Si O Si O Si O O O O O Si O Hf Hf O Hf O O O O O O Hf O Hf Hf O Hf O Hf O O O O O Hf Hf Hf O O Hf O Hf O O O O Hf Hf O O O Hf O O O Hf O O Hf O O O Hf O O O O O O Hf O Hf O O O Hf O O Hf O O Hf O O O U O U U O O U O O O O O O O", "tags": "1110100110100011111010010000001110010101011001001011010100111100100011102221121221221211112211121112121211212121221211222122212121112122121212211111111111111111", "positions_angstrom": [[2.501, 5.86, 10.135], [5.249, 1.859, 12.41], [4.692, 0.414, 10.132], [3.048, 6.274, 8.719], [8.904, 5.349, 12.844], [3.704, 4.766, 6.254], [3.866, 1.414, 7.764], [4.98, 0.416, 11.729], [1.158, 10.16, 12.644], [5.513, 8.206, 5.639], [6.423, 4.79, 12.348], [8.765, 9.824, 6.572], [5.03, 0.634, 8.581], [2.208, 0.648, 5.815], [2.396, 9.508, 11.826], [6.17, 9.887, 12.113], [5.636, 7.169, 9.256], [7.756, 7.868, 12.576], [8.283, 1.42, 10.14], [8.962, 6.721, 6.763], [5.282, 7.246, 12.261], [8.94, 5.704, 8.043], [10.147, 10.12, 5.728], [1.468, 7.007, 13.1], [7.987, 1.631, 8.558], [7.657, 6.452, 5.792], [0.04, 3.918, 9.2], [5.44, 9.821, 7.69], [5.764, 9.775, 6.083], [8.961, 4.293, 8.839], [3.664, 10.286, 12.399], [6.427, 8.334, 11.801], [1.355, 1.584, 9.157], [3.611, 1.467, 6.164], [2.461, 5.691, 5.651], [5.243, 5.715, 11.72], [8.666, 0.412, 7.762], [9.482, 0.788, 10.998], [1.766, 6.825, 7.898], [1.142, 10.468, 9.288], [6.324, 6.992, 7.837], [8.233, 4.398, 10.326], [2.418, 4.919, 11.411], [6.371, 1.542, 8.631], [6.106, 6.777, 6.231], [9.131, 10.378, 12.297], [8.414, 3.063, 7.909], [5.112, 5.533, 5.828], [2.238, 9.74, 10.23], [1.471, 6.856, 6.289], [6.472, 8.211, 10.166], [10.233, 10.22, 10.031], [4.819, 0.511, 5.487], [1.305, 5.554, 12.38], [8.879, 8.308, 7.168], [5.529, 5.774, 10.119], [3.632, 4.993, 7.874], [3.628, 3.132, 5.842], [2.444, 7.937, 12.182], [10.426, 2.087, 11.274], [10.268, 9.504, 13.095], [4.467, 3.931, 15.216], [1.202, 9.896, 6.234], [1.726, 8.403, 5.754], [8.022, 4.339, 11.961], [1.096, 9.805, 7.838], [4.09, 7.516, 8.918], [7.354, 10.024, 5.755], [7.922, 2.889, 12.676], [2.065, 3.438, 10.914], [0.823, 2.794, 10.11], [10.402, 6.494, 6.021], [4.084, 9.373, 23.079], [9.341, 9.368, 23.091], [5.231, 0.62, 23.513], [3.19, 9.162, 19.275], [6.432, 5.516, 17.869], [0.305, 2.368, 21.694], [0.002, 7.836, 12.978], [5.556, 5.872, 21.694], [5.227, 4.122, 23.508], [7.359, 8.907, 15.301], [4.08, 5.869, 23.078], [8.087, 2.368, 21.508], [5.524, 0.708, 18.267], [1.422, 0.62, 21.976], [9.697, 2.868, 18.46], [0.414, 0.617, 18.267], [1.704, 7.566, 19.828], [7.968, 6.028, 19.304], [0.308, 9.369, 21.696], [8.082, 5.871, 21.507], [1.645, 9.377, 17.994], [9.672, 9.293, 17.624], [1.602, 4.176, 19.679], [1.417, 7.618, 21.972], [5.491, 3.834, 17.108], [3.021, 2.363, 19.35], [9.709, 5.665, 18.282], [2.791, 0.624, 23.451], [0.353, 7.584, 18.264], [10.484, 7.614, 23.506], [3.158, 5.685, 19.32], [5.227, 7.62, 23.509], [6.81, 0.599, 19.894], [9.336, 0.525, 19.526], [8.045, 0.62, 23.469], [2.791, 5.312, 15.798], [4.082, 2.369, 23.08], [4.18, 4.002, 19.721], [2.83, 5.866, 21.489], [6.865, 7.7, 19.926], [1.418, 4.118, 21.973], [2.836, 9.38, 21.491], [6.841, 6.449, 15.131], [5.562, 9.373, 21.699], [8.105, 2.313, 19.409], [4.318, 2.215, 17.654], [2.787, 4.121, 23.447], [9.339, 2.365, 23.09], [0.302, 5.867, 21.69], [9.449, 7.716, 19.687], [8.042, 7.62, 23.464], [6.672, 4.12, 21.99], [10.484, 4.117, 23.508], [7.372, 4.156, 19.905], [2.834, 2.367, 21.49], [9.714, 6.746, 15.668], [2.788, 7.622, 23.441], [1.287, 4.152, 15.977], [8.216, 9.293, 19.328], [4.216, 7.388, 19.033], [9.336, 5.866, 23.09], [7.607, 7.656, 17.672], [8.041, 4.119, 23.464], [8.091, 9.377, 21.508], [0.585, 4.143, 17.858], [10.488, 0.617, 23.511], [3.876, 5.008, 17.471], [6.676, 0.621, 21.993], [1.569, 0.706, 19.902], [5.561, 2.37, 21.7], [6.672, 7.621, 21.991], [4.33, 7.178, 16.07], [4.675, 9.446, 17.707], [1.617, 2.233, 17.858], [6.184, 2.861, 14.001], [3.879, 4.957, 12.137], [8.506, 6.953, 14.296], [5.805, 7.523, 17.099], [6.751, 1.172, 14.866], [1.724, 6.105, 17.645], [8.386, 10.371, 15.924], [2.043, 6.744, 14.556], [4.074, 0.551, 19.642], [9.596, 1.171, 16.478], [6.808, 2.366, 17.87], [9.868, 9.577, 14.626], [7.19, 10.145, 17.633], [6.987, 3.716, 15.489]]}, "structure_after_r2SCAN": {"cell_angstrom": [10.5, 10.5, 29.0], "elements": "O O O Si O Si O Si O O O Si Si O Si O Si O O Si O O O Si Si O O O Si Si O Si O Si O Si O Si O Si O O Si O Si O O O O Si O O O O O O O O O O Si O Si O Si O O O O O Si O Hf Hf O Hf O O O O O O Hf O Hf Hf O Hf O Hf O O O O O Hf Hf Hf O O Hf O Hf O O O O Hf Hf O O O Hf O O O Hf O O Hf O O O Hf O O O O O O Hf O Hf O O O Hf O O Hf O O Hf O O O U O U U O O U O O O O O O O", "tags": "1110100110100011111010010000001110010101011001001011010100111100100011102221121221221211112211121112121211212121221211222122212121112122121212211111111111111111", "positions_angstrom": [[2.51, 5.855, 10.139], [5.25, 1.896, 12.312], [4.665, 0.382, 10.119], [3.048, 6.274, 8.719], [8.986, 5.317, 12.78], [3.704, 4.766, 6.254], [3.866, 1.414, 7.764], [4.93, 0.426, 11.722], [1.063, 10.097, 12.745], [5.513, 8.206, 5.639], [6.471, 4.759, 12.265], [8.765, 9.824, 6.572], [5.03, 0.634, 8.581], [2.208, 0.648, 5.815], [2.334, 9.564, 11.875], [6.077, 9.857, 12.129], [5.634, 7.179, 9.248], [7.812, 7.881, 12.448], [8.282, 1.468, 10.138], [8.962, 6.721, 6.763], [5.314, 7.212, 12.245], [8.94, 5.704, 8.043], [10.147, 10.12, 5.728], [1.412, 7.055, 12.977], [7.987, 1.631, 8.558], [7.657, 6.452, 5.792], [0.04, 3.918, 9.2], [5.44, 9.821, 7.69], [5.764, 9.775, 6.083], [8.961, 4.293, 8.839], [3.579, 10.393, 12.422], [6.426, 8.331, 11.778], [1.337, 1.592, 9.121], [3.611, 1.467, 6.164], [2.461, 5.691, 5.651], [5.294, 5.694, 11.68], [8.666, 0.412, 7.762], [9.474, 0.821, 10.983], [1.766, 6.825, 7.898], [1.117, 10.482, 9.283], [6.324, 6.992, 7.837], [8.244, 4.375, 10.314], [2.484, 4.888, 11.397], [6.371, 1.542, 8.631], [6.106, 6.777, 6.231], [9.071, 10.419, 12.259], [8.414, 3.063, 7.909], [5.112, 5.533, 5.828], [2.186, 9.793, 10.277], [1.471, 6.856, 6.289], [6.443, 8.246, 10.141], [10.202, 10.241, 10.015], [4.819, 0.511, 5.487], [1.409, 5.522, 12.411], [8.879, 8.308, 7.168], [5.548, 5.771, 10.08], [3.632, 4.993, 7.874], [3.628, 3.132, 5.842], [2.462, 7.971, 12.143], [10.452, 2.091, 11.262], [10.125, 9.402, 12.996], [4.47, 3.426, 14.991], [1.202, 9.896, 6.234], [1.726, 8.403, 5.754], [8.06, 4.312, 11.945], [1.096, 9.805, 7.838], [4.09, 7.516, 8.918], [7.354, 10.024, 5.755], [7.934, 2.882, 12.718], [2.096, 3.422, 10.886], [0.838, 2.8, 10.089], [10.402, 6.494, 6.021], [3.655, 9.058, 22.689], [8.912, 9.053, 22.701], [4.802, 0.305, 23.123], [2.656, 8.854, 18.913], [5.877, 5.33, 17.623], [-0.124, 2.053, 21.305], [-0.064, 7.774, 12.696], [5.127, 5.557, 21.304], [4.798, 3.808, 23.118], [6.951, 8.601, 15.026], [3.651, 5.554, 22.689], [7.658, 2.053, 21.118], [5.049, 0.313, 17.958], [0.993, 0.305, 21.587], [9.339, 2.478, 18.114], [-0.044, 0.379, 17.891], [1.281, 7.256, 19.433], [7.595, 5.718, 18.932], [-0.121, 9.055, 21.306], [7.653, 5.556, 21.118], [1.13, 9.063, 17.596], [9.164, 9.141, 17.246], [1.258, 3.852, 19.286], [0.988, 7.304, 21.583], [5.067, 3.5, 17.076], [2.61, 2.041, 18.959], [9.316, 5.261, 17.978], [2.362, 0.31, 23.062], [-0.13, 7.328, 17.775], [10.055, 7.299, 23.116], [2.777, 5.386, 18.954], [4.798, 7.305, 23.12], [6.407, 0.264, 19.529], [8.925, 0.233, 19.203], [7.616, 0.305, 23.08], [2.227, 5.277, 15.583], [3.652, 2.054, 22.691], [3.934, 3.662, 19.201], [2.401, 5.551, 21.1], [6.425, 7.428, 19.462], [0.989, 3.803, 21.584], [2.407, 9.066, 21.101], [6.918, 6.03, 14.696], [5.133, 9.058, 21.31], [7.697, 1.976, 19.053], [3.887, 1.822, 17.322], [2.358, 3.806, 23.057], [8.91, 2.05, 22.701], [-0.127, 5.552, 21.301], [9.054, 7.426, 19.278], [7.613, 7.306, 23.074], [6.243, 3.806, 21.6], [10.055, 3.802, 23.119], [6.938, 3.83, 19.454], [2.405, 2.053, 21.1], [9.697, 6.738, 15.709], [2.359, 7.307, 23.052], [0.787, 4.024, 15.574], [7.82, 9.005, 19.003], [3.794, 7.099, 18.714], [8.907, 5.551, 22.7], [7.421, 7.172, 17.253], [7.612, 3.804, 23.074], [7.662, 9.063, 21.119], [0.179, 3.805, 17.492], [10.059, 0.302, 23.121], [3.317, 4.556, 17.077], [6.247, 0.306, 21.604], [1.161, 0.381, 19.486], [5.132, 2.055, 21.31], [6.242, 7.306, 21.601], [4.196, 6.696, 15.79], [4.091, 9.123, 17.335], [1.226, 1.936, 17.44], [6.14, 2.862, 13.947], [3.945, 4.911, 12.109], [8.491, 6.895, 14.213], [5.499, 7.325, 16.944], [6.597, 0.94, 14.671], [1.343, 5.883, 17.306], [7.905, 10.153, 15.648], [1.754, 6.931, 14.518], [3.643, 0.217, 19.338], [9.15, 0.972, 16.058], [6.399, 1.894, 17.529], [9.509, 9.196, 14.457], [6.613, 9.566, 17.346], [6.875, 3.482, 15.555]]}, "run_times": ["melt and quench of 2 cells with the learned potential PET-MAD, 64 runs (160 atoms): 1,976 to 4,891 s each on 4 vCPUs (AMD EPYC, Intel Xeon).", "r²SCAN relaxation, 128 runs (160 atoms): 357 to 4,882 s each on 16 vCPUs (AMD EPYC, Intel Xeon).", "HSE06 single point, 4 runs (160 atoms): 571 to 777 s each on 16 vCPUs (AMD EPYC)."]}